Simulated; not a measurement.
{"formula": "C10H8FeN4O2", "space_group": "P-1", "property": "Bader charges", "method": {"name": "r²SCAN+rVV10, with Bader's analysis of the density", "program": "our DFT code", "known_error": "In our tests on over 100 crystals, our DFT code's and VASP's mean charges of an element differed by 0.01 e in the median, and by about 0.3 e at most, in perchlorates, where our DFT code's match a calculation with all the electrons."}, "notes": ["Sites are numbered by element in the order of the structure's list, and are given only where an element's atoms differ by 0.05 e or more.", "A Bader charge is not an oxidation state: in a salt it's usually smaller, and in an alloy it also counts how the atoms share the space.", "Our own script averages the atoms' charges, and gives any maximum of the density on a bond between two like atoms of a non-metal or metalloid to those atoms."], "caution": "The crystal's structure or ground state is in some doubt; see the notes after the results.", "values": {"mean_charges_e": {"Fe": 1.13, "C": 0.2, "O": -0.52, "N": -0.71, "H": 0.09}, "charges_of_unlike_sites_e": {"C1": 0.52, "C2": 0.0, "C3": 0.52, "C4": 0.5, "C5": 0.5, "C6": -0.01, "C7": 0.01, "C8": 0.0, "C9": -0.02, "C10": -0.01, "N1": -1.31, "N2": -0.11, "N3": -1.31, "N4": -0.1}, "mean_basin_volumes_Å3": {"Fe": 11.9, "C": 10.5, "O": 16.1, "N": 13.5, "H": 6.2}}, "structure": {"cell": {"a": 7.347, "b": 8.756, "c": 8.924, "alpha": 78.34, "beta": 72.61, "gamma": 69.87}, "sites": [["Fe", "2i", 0.0328, 0.1914, 0.2065], ["C", "2i", 0.0739, 0.3183, 0.8677], ["C", "2i", 0.1632, 0.3146, 0.7077], ["C", "2i", 0.1987, 0.8408, 0.3185], ["C", "2i", 0.2589, 0.0485, 0.9228], ["C", "2i", 0.2911, 0.9146, 0.0482], ["C", "2i", 0.3093, 0.1725, 0.6552], ["C", "2i", 0.3247, 0.6826, 0.3031], ["C", "2i", 0.3577, 0.0379, 0.764], ["C", "2i", 0.4204, 0.7574, 0.0243], ["C", "2i", 0.438, 0.6405, 0.1535], ["O", "2i", 0.2111, 0.36, 0.326], ["O", "2i", 0.3746, 0.6999, 0.6469], ["N", "2i", 0.1214, 0.1888, 0.9742], ["N", "2i", 0.1466, 0.2828, 0.2707], ["N", "2i", 0.182, 0.9555, 0.1942], ["N", "2i", 0.2066, 0.7581, 0.7184], ["H", "2i", -0.0379, 0.4273, 0.9141], ["H", "2i", 0.1085, 0.8788, 0.4332], ["H", "2i", 0.1188, 0.4215, 0.6261], ["H", "2i", 0.335, 0.5943, 0.4066], ["H", "2i", 0.3843, 0.1692, 0.531], ["H", "2i", 0.4703, 0.9255, 0.7271], ["H", "2i", 0.5056, 0.7281, 0.9064], ["H", "2i", 0.4609, 0.4823, 0.8606]], "relaxed_in": "r²SCAN+rVV10", "starting_structure": "a measured one from the Crystallography Open Database"}, "ground_state": {"method": "r²SCAN+rVV10", "program": "our DFT code", "energy_above_hull_meV_per_atom": 350, "magnetic_order": "none"}, "notes_on_the_results": {"notes": ["The remaining notes are on the crystal's structure and ground state.", "Its volume ends 7% smaller than in the measured structure from which it began. The calculation leaves out thermal and zero-point expansion.", "In our tests on crystals of molecules, so narrow a gap in r²SCAN+rVV10 was typically 40 to 50% narrower than HSE06's."]}, "run_times": {"this_property": ["Our DFT code, r²SCAN+rVV10 single point with Bader charges (50 atoms, 80 k-points): 38 s on 16 vCPUs (AMD EPYC)."]}}